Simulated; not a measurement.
{"formula": "AgScCr2O8", "space_group": "I-4m2", "property": "relaxed structure and formation energy", "method": {"name": "r²SCAN", "program": "dft", "known_error": "On oxides and halides in our tests, it missed measured formation enthalpies by 0.07 eV per atom and volumes by 1% on average. Its competing phases and elements may have used any of our builds. Put on one zero, their energies agreed within 0.13 meV per atom in nine of ten, but about one magnetic run in fifty ended in another state."}, "notes": ["A learned potential took the relaxation's first steps, and DFT finished it. No distortion of lower symmetry was looked for, except any that an order of spins or orbitals brings, so the crystal may be unstable against one.", "The hull is built from a list of measured and predicted phases of these elements, in the same method. Most of those were relaxed by a learned potential and then loosely by DFT, which in a few left the potential's cell as it was.", "In our tests the cohesive energies of 22 transition metals missed by 0.4 eV per atom on average, and a compound carries its elements' errors in proportion.", "A label such as Cr1 counts that element's sites, in the structure's order.", "Our list of phases has no other structure of this formula, so none was compared."], "values": {"formation_energy_eV_per_atom": -1.996, "energy_above_hull_meV_per_atom": 35, "cohesive_energy_eV_per_atom": 5.05, "band_gap_eV": 0.82, "gap_is_direct": true, "least_direct_gap_eV": 0.82, "density_g_per_cm3": 4.32, "volume_Å3_per_atom": 12.33, "magnetic_order": "none", "dimensions_of_bonding": 3, "is_polar": false, "nearest_neighbours_Å": {"Cr–O": 1.65, "Sc–O": 2.2, "Ag–O": 2.28}, "neighbours": {"Ag": "8 O (4 at 2.28 and 4 at 2.53 Å)", "Sc": "8 O (4 at 2.20 and 4 at 2.33 Å) [ScO₈ triangular dodecahedron]", "Cr1": "4 O at 1.65 Å [CrO₄ tetrahedron]", "Cr2": "4 O at 1.65 Å [CrO₄ tetrahedron, angles 98 to 115°]", "O1": "1 Cr at 1.65 Å, 1 Sc at 2.20 Å (Cr–O–Sc 162°) and 1 Ag at 2.53 Å", "O2": "1 Cr at 1.65 Å, 1 Ag at 2.28 Å and 1 Sc at 2.33 Å"}, "shortest_distances_of_other_pairs_Å": {"Ag–Cr": 3.04, "Sc–Cr": 3.04, "Ag–Sc": 3.8, "Cr–Cr": 3.8}, "lowest_mixture_of_other_formulas": [{"formula": "Sc2Cr3O12", "space_group": "R32", "share_of_atoms": 0.708, "formation_energy_eV_per_atom": -2.385, "structure_is_from": "our own calculations"}, {"formula": "Ag2CrO4", "space_group": "Pnma", "share_of_atoms": 0.292, "formation_energy_eV_per_atom": -1.17, "structure_is_from": "the Materials Project"}], "energy_above_that_mixture_meV_per_atom": 35}, "structure": {"cell": {"a": 6.974, "c": 6.085}, "sites": [["Ag", "2a", 0, 0, 0], ["Sc", "2c", 0, 0.5, 0.25], ["Cr", "2b", 0, 0, 0.5], ["Cr", "2d", 0, 0.5, 0.75], ["O", "8i", 0.1965, 0, 0.6505], ["O", "8i", 0.3209, 0, 0.0729]], "relaxed_in": "r²SCAN", "before_relaxation": {"source": "a calculated one from the Alexandria database", "space_group": "I-4m2", "cell": {"a": 7.09, "c": 6.143}, "sites": [["Ag", "2a", 0, 0, 0], ["Sc", "2c", 0, 0.5, 0.25], ["Cr", "2b", 0, 0, 0.5], ["Cr", "2d", 0, 0.5, 0.75], ["O", "8i", 0.1974, 0, 0.6502], ["O", "8i", 0.3214, 0, 0.0713]]}}, "notes_on_the_results": {"notes": ["Through its 8 O, Ag shares edges with 4 Sc and 2 Cr, and corners with 4 Cr. Through its 8 O, Sc shares edges with 4 Ag and 2 Cr, and corners with 4 Cr. Through its 4 O, Cr1 shares edges with 2 Ag, and corners with 4 Sc. Through its 4 O, Cr2 shares edges with 2 Sc, and corners with 4 Ag.", "The formation energy is relative to fcc Ag, hcp Sc (ferromagnetic in r²SCAN, unlike the real metal; the moments lower that metal by about 40 meV per Sc atom), antiferromagnetic bcc Cr and O₂ molecules.", "No lower state came from starting with parallel spins.", "The band gap is direct, at Γ.", "At its size, the gap in r²SCAN is typically 20 to 40% too narrow, by our tests, and can be under half the real one."]}, "run_times": {"relaxation_and_ground_state": ["The learned potential PET-OMat, first guess at the structure, which DFT may not use (12 atoms): 9 s on 4 vCPUs (Intel Xeon).", "r²SCAN single point, 4 runs (12 atoms): from 7 s (72 k-points, light settings) to 18 s (256 k-points) on 4 vCPUs (AMD EPYC), summing to 54 s.", "r²SCAN relaxation (12 atoms, 5×5×5 k-mesh, 6 steps): 18 s on 4 vCPUs (AMD EPYC).", "r²SCAN single point with band energies, 2 runs (12 atoms, 192 k-points): 12 s (bands at 3 k-points) and 26 s (bands at 95 k-points) on 4 vCPUs (AMD EPYC).", "Together these used 7.9 vCPU-minutes."]}}